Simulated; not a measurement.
{"formula": "GaAlS3", "space_group": "C2/m", "property": "one free layer's structure and bands, and the energy to peel it off the crystal", "method": {"name": "r²SCAN+rVV10, with HSE06 for the gap that is marked so", "program": "dft", "known_error": "In our tests its exfoliation energies lay within the wide scatter of measurements for three crystals and 35% under the one measurement for a fourth, the gaps of 11 monolayers were on average a fifth narrower than tunnelling spectra give on a substrate (which itself narrows them), and the ionisation energies of three dichalcogenides were within 0.15 eV of the usual values on a substrate, so that with the narrow gaps their affinities came out 0.4 to 0.6 eV too large, while wide-gap BN's ionisation energy was 1.5 eV too small. Those tests were all without HSE06."}, "notes": ["Here k is in the reciprocal vectors of the layer's cell.", "The layer's values leave out spin–orbit coupling.", "The shortest contact between the crystal's layers is S–S.", "The layer was relaxed with about 14 Å of vacuum between its images, keeping its symmetry, and wasn't tested for distortions or unstable vibrations. Its cell is converged to about 0.3% by its stress, with any steps made between relaxations in fixed cells.", "The space group and the ground state are the bulk crystal's, as are the sizes of the errors in the later notes, though their warnings about the method hold for the layer too.", "The remaining notes are on the crystal's structure and ground state.", "The gap in r²SCAN+rVV10 is typically 20 to 30% too narrow, by our tests."], "caution": "Some of these results are doubtful; see the notes after them.", "structure": {"free_layer": {"layer_group_in_its_standard_setting": "c2/m11", "cell": {"a": 3.486, "b": 6.361, "gamma": 105.9}, "columns": ["element", "x", "y", "height_Å"], "atoms": [["Ga", 0.9456, 0.8912, -3.01], ["Ga", 0.0544, 0.1088, 3.01], ["Al", 0.6645, 0.3291, -0.959], ["Al", 0.3355, 0.6709, 0.959], ["S", 0.3894, 0.7789, -4.118], ["S", 0.1275, 0.2551, -2.425], ["S", 0.8545, 0.709, -0.764], ["S", 0.1455, 0.291, 0.764], ["S", 0.8725, 0.7449, 2.425], ["S", 0.6106, 0.2212, 4.118]], "relaxed_in": "r²SCAN+rVV10"}, "bulk_crystal": {"cell": {"a": 12.299, "b": 3.488, "c": 9.923, "beta": 94.46}, "sites": [["Ga", "4i", 0.0728, 0, 0.3026], ["Al", "4i", 0.3412, 0, 0.0976], ["S", "4i", 0.1119, 0, 0.7542], ["S", "4i", 0.1509, 0, 0.0766], ["S", "4i", 0.361, 0, 0.5878]], "relaxed_in": "r²SCAN+rVV10", "starting_structure": "a calculated one from the Alexandria database"}}, "values": {"exfoliation_energy_meV_per_Å2": 17.7, "exfoliation_energy_meV_per_atom": 38, "layer_band_gap_eV": 2.51, "layer_gap_is_direct": null, "layer_least_direct_gap_eV": 2.51, "layer_least_direct_gap_at": "a point near k = (0.5, −0.25)", "layer_band_gap_hse06_eV": 3.18, "layer_ionisation_energy_eV": 7.1, "layer_electron_affinity_eV": 4.6, "layer_magnetic_order": "none", "layer_thickness_between_outermost_nuclei_Å": 8.24, "layer_strain_when_freed_percent": {"least": -0.5, "greatest": -0.1}, "layer_spacing_in_the_crystal_Å": 9.89, "shortest_contact_between_layers_Å": 3.58}, "ground_state": {"method": "r²SCAN+rVV10", "program": "dft", "energy_above_hull_meV_per_atom": 116, "magnetic_order": "none"}, "notes_on_the_results": {"notes": ["The layer's gap comes out indirect, with its valence top at a point near k = (0.5, −0.14) and its conduction bottom at a point near k = (0.5, −0.25), but by under 0.1 eV, too little for the method to settle.", "In HSE06, by the DFT code, at the same positions and without spin–orbit coupling, the layer's gap is 3.18 eV, direct or nearly so. The crystal's gap in HSE06 is 2.91 eV.", "The remaining notes are on the crystal's structure and ground state.", "The crystal lies 116 meV per atom above another structure of this formula, one built by analogy with a form of GaCrSe₃, in space group Pnma."]}, "run_times": {"this_property": ["r²SCAN+rVV10 single point, 8 runs (10 atoms): from 11 s to 20 s (both of those: 84 k-points) on 4 vCPUs (Intel Xeon), summing to 1.9 min.", "r²SCAN+rVV10 relaxation in a fixed cell, 4 runs (10 atoms, 28 k-points, cell with vacuum): from 8 s to 13 s (both of those: 5 steps) on 16 vCPUs (Intel Xeon), summing to 42 s.", "r²SCAN+rVV10 single point with band energies, 2 runs (10 atoms, 28 k-points, cell with vacuum): 8 s (bands at 24 k-points) and 14 s (bands at 62 k-points) on 16 vCPUs (Intel Xeon).", "HSE06 single point with band energies, 2 runs (10 atoms, bands at 4 k-points): 23 s (27 k-points, cell with vacuum) and 36 s (60 k-points) on 16 vCPUs (Intel Xeon).", "Together these used 41 vCPU-minutes."]}}